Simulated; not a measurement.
{"property": "hyperfine couplings of a paramagnetic defect, as ESR and ENDOR would see them", "host": "silicon", "formula": "Si", "defect": "Fe on a site of Si", "symbol": "Fe_Si", "charge": 0, "spin_S": "2", "method": "Every coupling is calculated by DFT, and not measured, in the plane-wave PAW program VASP 6.6.1 (a patched build), with the tensors as in Szász, Hornos, Marsman and Gali (Phys. Rev. B 88, 075202). Each is under its method's name: the screened hybrid HSE06; DD-PBE0, an unscreened hybrid with a share of 1/ε∞ = 0.089 of exact exchange (with ε∞ from HSE06 in our DFT code); the meta-GGA r²SCAN; or the GGA PBEsol. With less exact exchange a trapped carrier tends to spread further. The cell has 216 sites, on r²SCAN's lattice from our DFT code, with the Γ point alone, a cutoff of 400 eV and the PAW files Fe_pv and Si_GW. The starting structure and the spin came from an earlier search over sites, shapes and spins, in r²SCAN and HSE06 in our DFT code. HSE06 relaxed it at that spin, aiming at forces under 0.05 eV/Å. Each method was then made self-consistent at that one structure and spin, from HSE06's orbitals. To show the one k-point's error, which is probably smaller in the hybrids, PBEsol was also run on a 2×2×2 Monkhorst–Pack mesh. The contact term includes VASP's perturbative term for the core's polarisation at Fe, which VASP finds with a GGA's potential in every method. It leaves out the frozen core's polarisation at Si. No zero-field splitting is given, since this method can't give one for spins on heavier atoms or on separate anions. The calculation is scalar-relativistic, with no spin–orbit coupling, and so has no g shift and no orbital term. It has no vibrations either. Nuclear spins, moments and abundances are from EasySpin's table, after Stone (IAEA INDC(NDS)-0658 and 0650).", "lab_check": "For transition-metal guests' own nuclei, the method missed its check against 28 measured couplings: HSE06's median error in a coupling's size was 39%, with 8 within 30%. DD-PBE0's was 39%, r²SCAN's 51% and PBEsol's 48%. Even the 16 d³ and d⁵ ions of V to Fe, which have little orbital moment, were all too small in size in HSE06, by 30 to 57%. The 5 d⁷ and d⁸ ions of Co, Ni and Cu, whose orbital term is left out, were all too large, by 15 to 216%. For nuclei other than transition-metal guests' own, the method passed its check against 73 measured couplings of 45 centres: HSE06's median error in a coupling's size was 7%, with 65 within 30%. DD-PBE0's was 7%, r²SCAN's 10% and PBEsol's 19%. HSE06's median error in 16 measured quadrupole couplings' sizes was 8%, and 58 of 71 centres had the point group of their source's model. Signs weren't checked, and many of the measured values were read from abstracts or from others' tables. Another 8 measured centres have no finished calculation.", "known_error": "In tests in HSE06 on a few centres, the largest coupling of the atom with the most spin changed by up to 7% in a cell twice as large (5 centres, in SiC, AlN, Si₃N₄ and HfO₂), by up to 3% with a higher cutoff and finer grids (9 centres), and by under 1% when relaxed further (10). In the first two of those tests, weaker couplings changed by up to 11% and 6%. All of those were at the Γ point. For five more centres in smaller cells of InGaZnO₄, In₂O₃ and ZnO, three of them at a mean-value point, the higher cutoff and finer grids changed none by over 4%. In narrower gaps the spin reaches further, and the errors are larger: for Se⁺ in Si, in PBEsol, 512 sites on a mesh changed the nearest Si's coupling by about 20%, and a weaker one by over a factor of two. Each PAW file was tested on a few small radicals or free ions, against all-electron X2C in PySCF in the same functional, with the coupling's operator by our own code. Each isotope below has VASP's error in a for the worst test with s-like spin, and for the worst with pure p or d spin, whose a comes from polarisation alone, where there was such a test. Those errors are percentages of the all-electron HSE06 value, and a positive one lies on the side away from zero. With p or d spin, much of r²SCAN's and PBEsol's difference from HSE06 in a is this error in the core's treatment, so b and the atoms' spins compare the functionals more fairly. The field gradients weren't tested in that way. Quadrupole couplings of B, Zn, Ga, Ge and In may be somewhat off. Searching 47 defects again, with three times the random moves, found a state that was over 0.1 eV lower at 5 of their 154 stable charges (3%), all in oxides.", "definitions": "Couplings are for H = S·A·I, with the state's whole spin S, and include the sign of the isotope's magnetic moment. The isotropic part a is the contact term. The axial part b is half of the dipolar principal value of largest size, so an axial tensor has a + 2b along its axis and a − b across it. At g = 2, 28.0 MHz splits a line by 1 mT. Vzz is the electric field gradient's principal value of largest size, and η is |Vxx − Vyy|/|Vzz|. In the methods other than HSE06, b and Vzz are from the principal values whose axes lie nearest to HSE06's. An atom's spin is the net spin, in electrons, of all the space that is nearer to it than to any other atom, so a vacancy's is shared among its neighbours. The parts by angular momentum are those within its PAW sphere, which misses much of a diffuse orbital and can take in some of a neighbour's. Places are in Å from the defect's middle. They and the axes are in the Cartesian frame of the primitive cell below. A small v is a vacancy.", "notes": ["Another state, with Sz = 1, was relaxed too, and in HSE06 lies 0.04 eV above this one. That one has opposed spins, and so is a mixture of spin states, whose own energies usually lie further apart.", "In PBEsol and PBEsol on the mesh a level is partly filled, or a filled one lies above an empty one, so there the state isn't a gapped ground state at this spin.", "Spin lies in the d shell of Fe. Except in high-spin d⁵ and octahedral d³, the missing orbital term can change its couplings by up to a factor of three, or even their sign."], "structure_in_HSE06": {"in_words": "One Fe lies on a 4-fold site of Si, with 4 Si at 2.39 to 2.44 Å.", "atoms_as_element_x_y_z_spin": ["Fe 0.00 0.00 0.00 3.62", "Si -1.37 -1.41 1.36 0.12", "Si 1.47 1.33 1.34 0.07", "Si -1.34 1.32 -1.48 0.07", "Si 1.42 -1.36 -1.44 -0.10"]}, "spin_on_all_atoms_by_element": {"HSE06": {"Fe": 3.62, "Si": 0.38}, "DD-PBE0": {"Fe": 3.32, "Si": 0.68}, "r²SCAN": {"Fe": 3.38, "Si": 0.62}, "PBEsol": {"Fe": 3.1, "Si": 0.9}, "PBEsol on the mesh": {"Fe": 3.11, "Si": 0.89}}, "isotopes": {"⁵⁷Fe": {"I": "1/2", "γ/2π_MHz/T": 1.379, "natural_abundance_percent": 2.119, "tests_on_radicals": {"with pure d spin": {"all_electron_a_in_HSE06_MHz": -40.0, "VASP's_error_percent": {"HSE06": -3, "r²SCAN": 23, "PBEsol": 2}}}}, "²⁹Si": {"I": "1/2", "γ/2π_MHz/T": -8.465, "natural_abundance_percent": 4.6832, "tests_on_radicals": {"with s-like spin": {"all_electron_a_in_HSE06_MHz": -416, "VASP's_error_percent": {"HSE06": 1, "r²SCAN": -5, "PBEsol": 2}}, "with pure p spin": {"all_electron_a_in_HSE06_MHz": -145, "VASP's_error_percent": {"HSE06": 3, "r²SCAN": -15, "PBEsol": 8}}, "VASP's_error_in_b_in_HSE06_percent": -1}}}, "about_the_shells": "No symmetry was imposed on the runs. The approximate point group has those of the crystal's operations that keep the nearby atoms within 0.07 Å (0.2 Å in a flexible network, if its bonds match), and the main spins and their couplings within 15%, in HSE06 or on a mesh if one was run. Spins and tensors are averaged over it, since the supercell and its k-point often have less symmetry than the defect. Where they split like nuclei by more than that, the group found is too low. A shell is the nuclei of one element that lie about as far from the defect's middle and whose principal values match within about 5% of the largest, by symmetry or by chance. Its values are their mean, and its place, neighbours and axis are those of one of them. Only the defect's own atoms, those with the most spin and the most strongly coupled are given, and none that lies nearly as close to the defect's image in the next cell. The values are for one frozen structure, whose spin can be gathered on fewer atoms than ESR finds. A real centre that hops or tunnels between like distortions shows their average, and one on another of the host's sites may differ.", "approximate_point_group": "Cs", "shells": [{"nucleus": "⁵⁷Fe", "count": 1, "role": "the defect's own and the one with the most spin in HSE06", "place_Å": "0.00 0.00 0.00", "neighbours": "4 Si at 2.39 to 2.44 Å", "spin_on_each_atom": {"HSE06": 3.622, "DD-PBE0": 3.321, "r²SCAN": 3.382, "PBEsol": 3.101, "PBEsol on the mesh": 3.113}, "spin_in_its_sphere_in_HSE06": {"s": 0.029, "p": 0.093, "d": 3.237}, "isotropic_a_MHz": {"HSE06": -6.09, "DD-PBE0": -4.49, "r²SCAN": -0.29, "PBEsol": -3.18, "PBEsol on the mesh": -3.19}, "core's_part_of_a_in_HSE06_MHz": -27.5, "axial_b_MHz": {"HSE06": -1.17, "DD-PBE0": -1.16, "r²SCAN": -1.17, "PBEsol": -1.06, "PBEsol on the mesh": -0.63}, "principal_values_in_HSE06_MHz": [-8.44, -5.3, -4.55], "axis_of_b_in_HSE06": "-0.50 0.70 0.50"}, {"nucleus": "²⁹Si", "count": 1, "caution": "Some of these results are doubtful; see the notes after them.", "place_Å": "1.42 -1.36 -1.44", "from_the_nearest_atom_with_the_most_spin_Å": 2.44, "neighbours": "3 Si at 2.34 to 2.36 Å and 1 Fe at 2.44 Å", "spin_on_each_atom": {"HSE06": -0.105, "DD-PBE0": -0.035, "r²SCAN": -0.041, "PBEsol": 0.002, "PBEsol on the mesh": 0.014}, "spin_in_its_sphere_in_HSE06": {"s": -0.007, "p": -0.064, "d": 0.005}, "isotropic_a_MHz": {"HSE06": 11.9, "DD-PBE0": 9.07, "r²SCAN": 10.4, "PBEsol": 8.47, "PBEsol on the mesh": 4.69}, "axial_b_MHz": {"HSE06": 3.96, "DD-PBE0": 1.84, "r²SCAN": 1.88, "PBEsol": 0.99, "PBEsol on the mesh": 0.62}, "principal_values_in_HSE06_MHz": [19.8, 8.01, 7.79], "axis_of_b_in_HSE06": "-0.53 0.67 0.53", "notes_on_the_results": {"caution": ["Between the one k-point and the mesh, PBEsol differs by over a third in this shell's largest hyperfine coupling, so every method is rough there."]}}, {"nucleus": "²⁹Si", "count": 1, "place_Å": "-1.37 -1.41 1.36", "from_the_nearest_atom_with_the_most_spin_Å": 2.39, "neighbours": "3 Si at 2.34 to 2.35 Å and 1 Fe at 2.39 Å", "spin_on_each_atom": {"HSE06": 0.121, "DD-PBE0": 0.137, "r²SCAN": 0.134, "PBEsol": 0.137, "PBEsol on the mesh": 0.109}, "spin_in_its_sphere_in_HSE06": {"s": 0.005, "p": 0.029, "d": 0.003}, "isotropic_a_MHz": {"HSE06": -11.9, "DD-PBE0": -9.12, "r²SCAN": -9.01, "PBEsol": -6.04, "PBEsol on the mesh": -5.69}, "axial_b_MHz": {"HSE06": -3.89, "DD-PBE0": -4.19, "r²SCAN": -4.19, "PBEsol": -3.98, "PBEsol on the mesh": -2.88}, "principal_values_in_HSE06_MHz": [-19.6, -8.24, -7.68], "axis_of_b_in_HSE06": "0.57 0.58 -0.57"}, {"nucleus": "²⁹Si", "count": 2, "place_Å": "1.47 1.33 1.34", "from_the_nearest_atom_with_the_most_spin_Å": 2.39, "neighbours": "3 Si at 2.33 to 2.37 Å and 1 Fe at 2.39 Å", "spin_on_each_atom": {"HSE06": 0.069, "DD-PBE0": 0.089, "r²SCAN": 0.085, "PBEsol": 0.097, "PBEsol on the mesh": 0.086}, "spin_in_its_sphere_in_HSE06": {"s": 0.002, "p": 0.007, "d": 0.004}, "isotropic_a_MHz": {"HSE06": -5.06, "DD-PBE0": -3.25, "r²SCAN": -2.89, "PBEsol": -1.32, "PBEsol on the mesh": -2.62}, "axial_b_MHz": {"HSE06": -2.29, "DD-PBE0": -2.7, "r²SCAN": -2.69, "PBEsol": -2.72, "PBEsol on the mesh": -2.21}, "principal_values_in_HSE06_MHz": [-9.64, -3.1, -2.43], "axis_of_b_in_HSE06": "0.72 0.45 0.52"}, {"nucleus": "²⁹Si", "count": 3, "place_Å": "2.76 0.01 -2.77", "from_the_nearest_atom_with_the_most_spin_Å": 3.92, "neighbours": "4 Si at 2.34 to 2.36 Å", "spin_on_each_atom": {"HSE06": 0.024, "DD-PBE0": 0.028, "r²SCAN": 0.028, "PBEsol": 0.032, "PBEsol on the mesh": 0.029}, "spin_in_its_sphere_in_HSE06": {"s": 0.002, "p": 0.008, "d": 0.001}, "isotropic_a_MHz": {"HSE06": -4.61, "DD-PBE0": -4.96, "r²SCAN": -5.68, "PBEsol": -5.42, "PBEsol on the mesh": -5.8}, "axial_b_MHz": {"HSE06": -0.96, "DD-PBE0": -1.05, "r²SCAN": -1.06, "PBEsol": -1.12, "PBEsol on the mesh": -0.95}, "principal_values_in_HSE06_MHz": [-6.52, -3.77, -3.53], "axis_of_b_in_HSE06": "0.56 0.61 -0.56"}, {"nucleus": "²⁹Si", "count": 2, "place_Å": "-2.73 -0.02 -2.79", "from_the_nearest_atom_with_the_most_spin_Å": 3.9, "neighbours": "4 Si at 2.33 to 2.36 Å", "spin_on_each_atom": {"HSE06": 0.026, "DD-PBE0": 0.03, "r²SCAN": 0.029, "PBEsol": 0.034, "PBEsol on the mesh": 0.033}, "spin_in_its_sphere_in_HSE06": {"s": 0.002, "p": 0.007, "d": 0.002}, "isotropic_a_MHz": {"HSE06": -4.1, "DD-PBE0": -4.53, "r²SCAN": -5.18, "PBEsol": -5.03, "PBEsol on the mesh": -5.77}, "axial_b_MHz": {"HSE06": -0.96, "DD-PBE0": -1.05, "r²SCAN": -1.05, "PBEsol": -1.12, "PBEsol on the mesh": -1.05}, "principal_values_in_HSE06_MHz": [-6.02, -3.28, -3.01], "axis_of_b_in_HSE06": "0.66 0.41 0.63"}, {"nucleus": "²⁹Si", "count": 2, "place_Å": "-2.72 -2.75 -0.01", "from_the_nearest_atom_with_the_most_spin_Å": 3.87, "neighbours": "4 Si at 2.34 to 2.36 Å", "spin_on_each_atom": {"HSE06": 0.025, "DD-PBE0": 0.028, "r²SCAN": 0.026, "PBEsol": 0.032, "PBEsol on the mesh": 0.029}, "spin_in_its_sphere_in_HSE06": {"s": 0.002, "p": 0.006, "d": 0.002}, "isotropic_a_MHz": {"HSE06": -3.89, "DD-PBE0": -4.28, "r²SCAN": -4.84, "PBEsol": -4.95, "PBEsol on the mesh": -5.64}, "axial_b_MHz": {"HSE06": -0.81, "DD-PBE0": -0.85, "r²SCAN": -0.83, "PBEsol": -0.91, "PBEsol on the mesh": -0.83}, "principal_values_in_HSE06_MHz": [-5.5, -3.15, -3.01], "axis_of_b_in_HSE06": "0.68 0.60 0.42"}, {"nucleus": "²⁹Si", "count": 2, "place_Å": "-4.08 -4.12 1.33", "from_the_nearest_atom_with_the_most_spin_Å": 5.94, "neighbours": "4 Si at 2.35 to 2.36 Å", "spin_on_each_atom": {"HSE06": 0.018, "DD-PBE0": 0.02, "r²SCAN": 0.021, "PBEsol": 0.022, "PBEsol on the mesh": 0.018}, "spin_in_its_sphere_in_HSE06": {"s": 0.002, "p": 0.007, "d": 0.001}, "isotropic_a_MHz": {"HSE06": -3.65, "DD-PBE0": -3.83, "r²SCAN": -4.38, "PBEsol": -4.17, "PBEsol on the mesh": -4.7}, "axial_b_MHz": {"HSE06": -0.67, "DD-PBE0": -0.73, "r²SCAN": -0.74, "PBEsol": -0.78, "PBEsol on the mesh": -0.54}, "principal_values_in_HSE06_MHz": [-4.99, -3.03, -2.92], "axis_of_b_in_HSE06": "0.62 0.60 -0.51"}], "agreement_between_methods": {"about": "Each is against HSE06. The overlap is 1 − Σ|s − s′|/Σ(|s| + |s′|) over all atoms, and is 1 where their spins are the same. The counts and the mean are over the shells above that have a principal value of 5 MHz or more in HSE06, and the mean is of the changes' sizes, in the principal value whose axis lies nearest to that of HSE06's largest.", "DD-PBE0": {"overlap_of_the_atoms'_spins": 0.93, "shells_with_the_same_sign_of_a": "7 of 7", "same_strongest_shell": false, "mean_change_in_the_largest_principal_value_percent": 15}, "r²SCAN": {"overlap_of_the_atoms'_spins": 0.94, "shells_with_the_same_sign_of_a": "7 of 7", "same_strongest_shell": false, "mean_change_in_the_largest_principal_value_percent": 26}, "PBEsol": {"overlap_of_the_atoms'_spins": 0.88, "shells_with_the_same_sign_of_a": "7 of 7", "same_strongest_shell": false, "mean_change_in_the_largest_principal_value_percent": 29}}, "host_crystal": {"space_group": "Fd-3m", "primitive_cell_Å": ["0.0000 2.7221 -2.7221", "-2.7221 -2.7221 0.0000", "0.0000 2.7221 2.7221"], "supercell_matrix": [[-3, -6, -3], [-3, 0, 3], [-3, 0, -3]], "nearest_image_Å": 16.3}, "run_times": ["a rough start in PBEsol or PBEsol+U, an HSE06 relaxation, and the couplings in HSE06 and then in the three other methods, and in PBEsol on a mesh, in VASP (216 atoms): 15,374 s on 32 vCPUs (Intel Xeon).", "a rough start in PBEsol or PBEsol+U and an HSE06 relaxation of the other state, in VASP (216 atoms): 35,879 s on 32 vCPUs (AMD EPYC)."]}